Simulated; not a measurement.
{"formula": "Mg5TiIr6", "space_group": "Immm", "property": "orbital make-up of the electronic states", "method": {"name": "r²SCAN, with Löwdin's projections of the states", "program": "our DFT code", "known_error": "In our tests on 61 crystals, our DFT code and VASP agreed within 0.05 eV on a centre and 1 point on a share nine times in ten, but another choice of orbitals often changes a share by 10 to 60% of itself, and typically moves a centre by 0.1 eV, or by 0.3 for an early metal's d and 0.7 for a metal's p."}, "notes": ["Our DFT code projects the states on free atoms' orbitals, made orthogonal by Löwdin's method, and our own script averages over energy, so counts and shares are approximate.", "A shell's centre is the mean energy of the middle 80% of its filled states, over all its element's atoms, and its marks are the means around their 10% and 90% points. Its count includes its share of the bonds, so a formally empty shell has one too.", "Energies are from the Fermi level, and states are counted down to −12 eV, or −17 for Ti 3d. A shell may have gaps between its marks, so its centre is a mean and needn't be a level. Weight in a distant band can pull a mark far out, and the centre too.", "Densities of states are of both spins, and are converged to about 5%, except beside narrow peaks and in dips. Those at the Fermi level are averaged over about 0.1 eV, so beside a steep edge they take in its tail.", "These states are calculated without spin–orbit coupling, which would split Ir 5d."], "caution": "Some of these results are doubtful; see the notes after them.", "values": {"filled_shells": {"Ti 3d": {"electrons_per_atom": 2.8, "centre_eV": -2.72, "lower_mark_eV": -4.5, "upper_mark_eV": -0.8}, "Ir 5d": {"electrons_per_atom": 8.4, "centre_eV": -2.27, "lower_mark_eV": -4.1, "upper_mark_eV": -0.7}}, "states_at_the_fermi_level_per_eV_per_atom": 0.34, "mean_states_per_eV_per_atom_in_ranges_from_the_fermi_level": {"−1.5 to 0 eV": 1.08, "−0.3 to 0 eV": 0.52, "0 to 0.3 eV": 0.32, "0 to 1.5 eV": 0.23}, "shares_at_the_fermi_level_percent": {"Ir 5d": 51, "Ti 3d": 7, "the rest": 42}, "states_at_the_fermi_level_per_eV_per_atom_of_its_element": {"Ti 3d": 0.3, "Ir 5d": 0.34}}, "structure": {"cell": {"a": 4.359, "b": 6.19, "c": 13.064}, "sites": [["Mg", "2a", 0, 0, 0], ["Mg", "4i", 0, 0, 0.3302], ["Mg", "4j", 0.5, 0, 0.1664], ["Ti", "2d", 0.5, 0, 0.5], ["Ir", "4h", 0, 0.243, 0.5], ["Ir", "8l", 0, 0.254, 0.1635]], "relaxed_in": "r²SCAN", "starting_structure": "a calculated one from the Alexandria database"}, "ground_state": {"method": "r²SCAN", "program": "our DFT code", "energy_above_hull_meV_per_atom": 40, "magnetic_order": "none"}, "notes_on_the_results": {"notes": ["Within 1.5 eV of the Fermi level the density of states, per eV and atom and averaged over about 0.1 eV, is highest (1.45) at −1.15 eV. Within 1.5 eV of the Fermi level it is lowest (0.13) at +1.35 eV.", "The rest of the states lies in shells that aren't named, such as most elements' outer s, or in no orbital, as between the atoms. At the Fermi level it is so large that the named shells are a poor description. Most metals' empty p shells aren't projected on, so their neighbours' counts and shares take in part of that weight."]}, "run_times": {"this_property": ["Our DFT code, r²SCAN single point with density of states (12 atoms, 9×9×9 k-mesh, 16×16×16 k-mesh for the density of states): 49 s on 16 vCPUs (AMD EPYC)."]}}